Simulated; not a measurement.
{"step": "AlH3(N(CH3)3)* → AlH2(N(CH3)3)* + H*", "covered_by": "F*, 12 in the cell, or 11.8 a nm²", "face": "Ru(0001)", "about": "Part of a network of reactions for the thermal atomic layer deposition of Ru on itself. The slab was cut from the crystal at rev-vdW-DF2's lattice (a = 2.711, c = 4.276 Å), and is 6.4 Å thick, with its lowest 50% of atoms held. In rev-vdW-DF2's tests of this slab with Cl, CO and an adatom, a finer k-mesh than the energies' moved an energy of adsorption by up to 0.01 eV (0.5%), a wider cell (where the site was the same) by 0.01 eV (0.6%), and more held layers by 0.07 eV (3.3%), where the percentages are of those energies' mean size.", "method": "Plane-wave PAW DFT in our DFT code. rev-vdW-DF2 made the structures and vibrations, from starts that learned potentials proposed, and r²SCAN+rVV10, optB88-vdW and RPBE are single points on those structures. optB88-vdW is close kin to rev-vdW-DF2, so their agreement shows little. RPBE has no dispersion, so it binds large fragments too weakly, to the slab and to each other. A star marks what is adsorbed. Energies are electronic, with no zero-point energy unless they say so. PET-MAD ran with D3 dispersion. The slab is Ru64, with its lowest 32 atoms held, in a cell of 1.02 nm² by 25 Å, with a dipole correction. Its k-mesh is 2×2 shifted for structures and 3×3 shifted for energies, which are extrapolated from a Gaussian smearing of 0.2 eV. Each energy had a search for lower electronic states. rev-vdW-DF2's also tested for a magnet, and the other methods have spin only where it found one. In a bond or a structure the slab's atoms are marked (s) and the layer's (l), and z is from the slab's highest atom under the layer alone. Atoms count as bonded within 1.22 times the sum of their covalent radii plus 0.1 Å, and hollows of different stacking aren't told apart. Wavenumbers are with the slab held still, so by the reduced mass the stretch of a bond to one of its atoms is too low, by up to about half where that atom is much the lighter. The layer is held still too, so the stretch of a heavy atom's bond to one of its light atoms can be several times too low. The layer's copies are spectators, and whatever the equation names is added to them. Every structure has that same count, which stay whole on the slab but are arranged anew, and its energy is taken against the layer alone, as its own search arranged it, which needn't be the lowest way. What is added can squeeze the spectators into the rest of a small cell, which can cost more than on a wide face at this coverage. Only a metal atom that is added, bare or in a complex, may bond to spectators, and not if one of its ligands is their like. Any other bond to one counts as another species, and so as another step. Whether such a layer would form, or last at a process's temperature, isn't tested here. Each reactant and product is at its lowest found, in a cell of its own with the whole layer. But AlH3(N(CH3)3)* was sought by landing the free molecule, so a lower form may lie behind a barrier. A path may pass through such a form, and the values still count from the given one.", "the_layer_alone_in_rev-vdW-DF2": {"copies_by_their_bonds": {"F to 3 Ru": 8, "F to 1 Ru": 4}}, "search": "The learned potential PET-MAD began 18 scans and 40 guesses with the bonds half made, tried tops in 112 further arrangements of the spectators, and refined the lowest. DFT tried 2 of its lowest paths, and a lower one may exist. Moves between sites, of the spectators too, are taken to be faster than the step.", "known_errors": ["Against 15 barriers of small molecules on Ru, Rh, Ir and NiAl, derived from measurements (three are those of functionals that match molecular beams, one of them RPBE), the mean absolute error was 0.41 eV (46% of the mean size) in rev-vdW-DF2, 0.50 (55%) in r²SCAN+rVV10, 0.35 (39%) in optB88-vdW and 0.16 (18%) in RPBE. On average rev-vdW-DF2 put the 7 from the gas 0.56 eV (77%) too low, the 5 splittings on the surface 0.29 eV (31%) too low and the 3 recombinations 0.28 eV (22%) too high. In rev-vdW-DF2, 29 differences between them of over 0.2 eV (0.87 on average) were 58% off, and 86% had the right sign. So rev-vdW-DF2 missed our pass mark (0.2 eV and 25%, with differences under 50% off and 85% right in sign). RPBE met it. Trends between faces are barely tested. No measured case had a halogen, a precursor or a large ligand, or was on Mo or a silicide.", "In all 26 whole reactions that were checked against tabulated enthalpies (of metal halides, carbonyls and RuO₄), all four methods put the way from the gaseous precursor to the film too far uphill, by a mean 1.6 to 1.9 eV a molecule (47% to 57% of the mean size). Their spread doesn't show this error, and how it's shared among the steps is unknown.", "That check is of clean faces. Among spectators only two values were checked, water's binding among O on Ru and CO's barrier to burning among O on Rh (with 0.44 of a layer, against the measured 0.5), and the mean absolute error was 0.18 eV (20% of the mean size) in rev-vdW-DF2, 0.33 (37%) in r²SCAN+rVV10, 0.18 (21%) in optB88-vdW and 0.27 (30%) in RPBE. These are too few for a pass.", "A lower arrangement may exist. A fragment that is no step's reactant has seldom had such a start.", "Of 161 random states and tops on covered faces, a search twice as long from another seed found one lower by over 0.1 eV for 29 (18%), by 1.12 eV at most, and only a higher one for 25. It found one for 1 of the 2 that had none.", "In 14 random cases with no spin in the narrower cells, VASP's r²SCAN+rVV10 gave the saddles' heights over their two ends within 0.008 eV of this program's on average (1.0% of their mean size), and 0.04 eV at worst."], "outcome": "The top is a saddle that was converged on DFT's forces, with a negative curvature along its mode. DFT relaxations from its two sides gave the structures before and after it. Those could stop at 0.05 eV/Å, so either may be a shelf and no true minimum. The saddle's mode hardly changes the reacting Al–H distance, so it's mainly another motion, such as a turn, a slide or an approach to the slab.", "top_above_the_reactants_eV": {"covered": {"rev-vdW-DF2": 0.0, "r²SCAN+rVV10": 0.01, "optB88-vdW": 0.0, "RPBE": 0.0, "range": "0.01 eV, of values near zero (0.01 eV without RPBE)"}}, "top_above_the_free_molecule_eV": {"covered": {"rev-vdW-DF2": -4.33, "r²SCAN+rVV10": -4.27, "optB88-vdW": -4.19, "RPBE": -3.09, "range": "1.24 eV, 31% of their mean size (0.14 eV without RPBE)", "signs": "agree"}, "clean": {"rev-vdW-DF2": -4.06, "r²SCAN+rVV10": -4.65, "optB88-vdW": -3.84, "RPBE": -2.91}}, "rise_of_the_top_from_the_clean_face_eV": {"rev-vdW-DF2": -0.27, "r²SCAN+rVV10": 0.38, "optB88-vdW": -0.35, "RPBE": -0.17, "range": "0.73 eV, 250% of their mean size (0.73 eV without RPBE)", "signs": "differ"}, "rates": {"about": "By transition-state theory, at kT/h over the highest in free energy of the top and the two sides, with no tunnelling, diffusion or count of equivalent paths. Where two fragments meet, a constant is per site, and is to be multiplied by both coverages. The adsorbate's atoms vibrate harmonically on a rigid slab, with imaginary modes and those under 50 cm⁻¹ raised to that, which understates the entropy of what is loosely bound. They leave out the layer's own vibrations and the entropy of its arrangements. The products apart have no energy here, so no rise to them is counted.", "°C": [200, 300, 400], "forward": {"rev-vdW-DF2_zero_point_change_to_the_top_eV": 0.0, "rev-vdW-DF2_prefactor_over_the_top_at_300_°C_per_s": "1.6e+12", "log10_rate_constant_per_s": {"rev-vdW-DF2": [12.2, 12.2, 12.2], "r²SCAN+rVV10": [12.1, 12.2, 12.2], "optB88-vdW": [12.2, 12.2, 12.2], "RPBE": [12.2, 12.2, 12.2], "range": [0.1, 0.0, 0.0], "range_without_RPBE": [0.1, 0.0, 0.0]}}, "from_the_gas": {"about": "Of an ideal gas that is trapped at every collision, and then either leaves or takes this step, on 15 sites a nm². It assumes a free way to where the path begins, which may be a ready hole in the layer, so the real chance may be orders of magnitude lower.", "collisions_per_site_and_s_at_10_Pa": [8600.0, 7800.0, 7200.0], "log10_chance_per_collision_if_the_way_in_is_free": {"rev-vdW-DF2": [0.0, 0.0, 0.0], "r²SCAN+rVV10": [0.0, 0.0, 0.0], "optB88-vdW": [0.0, 0.0, 0.0], "RPBE": [0.0, 0.0, 0.0], "range": [0.0, 0.0, 0.0], "range_without_RPBE": [0.0, 0.0, 0.0]}}}, "in_rev-vdW-DF2": {"apart": {"AlH3(N(CH3)3)*": "Al to 3 Ru; H to 1 Ru (×3)", "H*": "H to 3 Ru"}, "along_the_path": {"before": {"eV_against_the_top_on_the_structures_mesh": 0.0, "parting_Al1–H17_Å": 1.79, "bonded": "Al to 3 Ru; H to 1 Ru (×3)"}, "top": {"eV_against_the_top_on_the_structures_mesh": 0.0, "parting_Al1–H17_Å": 1.81, "bonded": "Al to 3 Ru; H to 1 Ru (×3)"}, "after": {"eV_against_the_top_on_the_structures_mesh": -0.67, "parting_Al1–H17_Å": 2.8, "bonded": "Al to 3 Ru; H to 1 Ru (×3); Al to a spectator's F"}}, "at_the_top": {"bonds_to_the_slab_Å": {"Al1–Ru(s)": [2.54, 2.54, 2.63], "H15–Ru(s)": [1.7], "H16–Ru(s)": [1.7], "H17–Ru(s)": [1.71]}, "own_bonds_Å": {"Al1–N6": 1.94, "C2–N6": 1.5, "N6–C7": 1.5, "N6–C11": 1.5, "Al1–H15": 1.78, "Al1–H16": 1.78, "Al1–H17": 1.81}, "bader_charge_e": 1.18, "bader_charges_e": {"Al1": 2.26, "C2": 0.26, "N6": -1.19, "C7": 0.26, "C11": 0.26}, "work_function_eV": {"the_layer_alone": 7.5, "with_it": 5.52}, "wavenumbers_cm-1": "39 60 72 123 157 166 238 253 265 302 310 391 404 406 538 568 577 586 793 952 954 1038 1090 1091 1100 1145 1165 1212 1214 1242 1407 1408 1427 1427 1431 1445 1461 1461 1462 1632 1650 1666 2946 2948 2951 3031 3032 3036 3048 3050 3056", "to_the_nearest_spectators_Å": ["H15–F(l) 2.52", "H16–F(l) 2.52", "H16–F(l) 2.53"], "structure_Å": "Al1 0.00 0.00 1.93; C2 0.04 -1.46 4.32; H3 0.90 -1.99 3.90; H4 -0.89 -1.94 3.98; H5 0.09 -1.48 5.42; N6 0.06 -0.03 3.87; C7 1.33 0.63 4.32; H8 1.37 0.59 5.42; H9 2.19 0.10 3.89; H10 1.35 1.67 3.97; C11 -1.12 0.70 4.45; H12 -1.11 1.74 4.10; H13 -2.05 0.22 4.11; H14 -1.05 0.67 5.54; H15 -1.41 -1.03 1.59; H16 0.19 1.74 1.59; H17 1.54 -0.89 1.64; Ru(s) -1.24 -0.88 -0.09; Ru(s) 0.14 1.52 -0.09; Ru(s) 1.48 -0.86 -0.06; F(l) -3.91 -0.86 1.89; F(l) -1.21 3.81 1.89; F(l) 1.59 3.82 1.87"}}, "doubts": ["The barrier to getting through the layer from the gas has no estimate here, and may be what limits this step.", "Some of these results are doubtful; see the notes after them."], "notes_on_the_results": {"doubts": ["In rev-vdW-DF2 1 of 2 starts of AlH3(N(CH3)3)* didn't stay as they were. The lowest of those bonded to a spectator, or changed or pushed off one, 0.03 eV above the given state.", "On PET-MAD 23 of 56 starts of AlH3(N(CH3)3)* broke up, so it may split where it reaches the slab, as most of those starts put it in a ready hole in the layer. Its state is only the lowest that stayed whole.", "On a rigid slab the saddle has no imaginary mode, so its lowest one is left out of the rates."]}, "run_times": ["a search for a fragment's layers with the learned potential PET-MAD (88 atoms): 1,569 s on 16 vCPUs (AMD EPYC).", "anneals by molecular dynamics, and relaxations with a learned potential, and not DFT (76 atoms): 120 s on one shared H100.", "relaxations with a learned potential, and not DFT (76 atoms): 2 s on one shared H100.", "rev-vdW-DF2 relaxation of a slab in our DFT code, 4 runs (76 atoms): 44 to 110 s each on 16 vCPUs (AMD EPYC).", "rev-vdW-DF2 single point on a slab in our DFT code, with a search for lower electronic states, 4 runs (76 to 93 atoms): 115 to 503 s each on 16 vCPUs (AMD EPYC, Intel Xeon).", "a search for a fragment's poses with the learned potential PET-MAD (81 atoms): 772 s on 16 vCPUs (AMD EPYC).", "a search for a step's saddles with the learned potential PET-MAD, 2 runs (81 to 93 atoms): 613 to 2,308 s each on 16 vCPUs (AMD EPYC).", "a search for a fragment's poses among spectators with the learned potential PET-MAD (93 atoms): 1,172 s on 16 vCPUs (Intel Xeon).", "rev-vdW-DF2 search for a saddle and its ends in our DFT code, with the learned potential PET-MAD choosing the steps (93 atoms): 2,106 s on 16 vCPUs (AMD EPYC).", "r²SCAN+rVV10 single point on a slab in our DFT code, with a search for lower electronic states, 2 runs (76 to 93 atoms): 130 to 251 s each on 16 vCPUs (AMD EPYC, Intel Xeon).", "optB88-vdW single point on a slab in our DFT code, with a search for lower electronic states, 2 runs (76 to 93 atoms): 162 to 231 s each on 16 vCPUs (Intel Xeon).", "RPBE single point on a slab in our DFT code, with a search for lower electronic states, 2 runs (76 to 93 atoms): 51 to 72 s each on 16 vCPUs (AMD EPYC, Intel Xeon).", "rev-vdW-DF2 force constants of an adsorbate by finite differences in our DFT code, 3 runs (93 atoms): 438 to 1,166 s each on 16 vCPUs (AMD EPYC, Intel Xeon)."]}